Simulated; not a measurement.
{"series": "C–F pairs in conductors", "what_changes": "the host", "about": "These values are gathered from the members' own records, and the series may have further members that aren't given here. A pair of members is compared in the methods that have both. The methods disagree on it if two put it in opposite orders, each by more than any stated margin, and it's otherwise too close to tell if one is within that margin. Signs are counted likewise. A percentage is null where the mean size is within the margin. Agreement between methods doesn't show that they're right.", "quantities": [{"quantity": "the greatest binding energy among the forms calculated, positive where the two attract, in eV", "methods_and_checks": ["Plane-wave PAW DFT in VASP 6.6.1, at 0 K and with no zero-point energy, in one periodic supercell of the ideal crystal. The learned potential PET-MAD proposed starts, and r²SCAN relaxed them. PBEsol and RPBE are single points on those structures, scaled to each one's own volume, and might themselves prefer others. All three share r²SCAN's corrections for a denser k-mesh and for elastic images. Against five measured pairs of substitutional metals in Cu and Ag, r²SCAN's mean error is 0.03 eV (29%), and it missed our mark on their differences, so close members may be out of order. It binds six measured pairs with interstitial guests in Nb and Ta 8 to 80% too weakly, which met our mark for two interstitials, and missed it for an interstitial with a substitutional guest. Compounds haven't been checked. In three tests in Al and Cu, a larger cell moved r²SCAN's values by 0.001 to 0.08 eV (2 to 60%)."], "members": [{"member": "Cu, with C (between the sites) and F (in place of Cu)", "note": "r²SCAN's are 3.44 Å apart.", "r²SCAN": 0.24, "PBEsol": 0.209, "RPBE": 0.193}, {"member": "CuAl₂, with C (between the sites) and F (between the sites)", "note": "r²SCAN's are 3.10 Å apart. Its own record lists doubts.", "r²SCAN": 0.28, "PBEsol": 0.223, "RPBE": 0.21}, {"member": "Ir, with C (between the sites) and F (off-centre in a vacancy of Ir)", "note": "r²SCAN's are 1.36 Å apart. Its own record lists doubts.", "r²SCAN": 1.458, "PBEsol": 1.472, "RPBE": 1.226}, {"member": "Mo, with C (between the sites) and F (off-centre in a vacancy of Mo)", "note": "r²SCAN's are 2.51 Å apart. Its own record lists doubts.", "r²SCAN": 1.535, "PBEsol": 1.536, "RPBE": 1.336}, {"member": "Rh, with C (between the sites) and F (off-centre in a vacancy of Rh)", "note": "r²SCAN's are 2.52 Å apart. Its own record lists doubts.", "r²SCAN": 0.438, "PBEsol": 0.425, "RPBE": 0.357}, {"member": "Ru, with C (between the sites) and F (off-centre in a vacancy of Ru)", "note": "r²SCAN's are 2.36 Å apart. Its own record lists doubts.", "r²SCAN": 0.877, "PBEsol": 0.859, "RPBE": 0.749}], "agreement": {"margin": 0.02, "all methods": {"on_each_member's_sign": {"agree": 6, "disagree": 0}, "on_each_pair's_order": {"agree": 14, "disagree": 0, "too_close_to_tell": 1}}, "PBEsol against r²SCAN": {"on_each_member's_sign": {"agree": 6, "disagree": 0}, "on_each_pair's_order": {"agree": 14, "disagree": 0, "too_close_to_tell": 1}, "mean_difference": -0.0173, "mean_absolute_difference_as_percent_of_the_mean_size": 2.8, "mean_absolute_difference_in_changes_between_members_as_percent_of_their_mean_size": 4.4}, "RPBE against r²SCAN": {"on_each_member's_sign": {"agree": 6, "disagree": 0}, "on_each_pair's_order": {"agree": 14, "disagree": 0, "too_close_to_tell": 1}, "mean_difference": -0.126, "mean_absolute_difference_as_percent_of_the_mean_size": 15.7, "mean_absolute_difference_in_changes_between_members_as_percent_of_their_mean_size": 13.0}}}, {"quantity": "the binding energy of the closest form calculated (r²SCAN's lowest of any within 0.15 Å of the least distance), positive where the two attract, in eV", "methods_and_checks": ["Plane-wave PAW DFT in VASP 6.6.1, at 0 K and with no zero-point energy, in one periodic supercell of the ideal crystal. The learned potential PET-MAD proposed starts, and r²SCAN relaxed them. PBEsol and RPBE are single points on those structures, scaled to each one's own volume, and might themselves prefer others. All three share r²SCAN's corrections for a denser k-mesh and for elastic images. Against five measured pairs of substitutional metals in Cu and Ag, r²SCAN's mean error is 0.03 eV (29%), and it missed our mark on their differences, so close members may be out of order. It binds six measured pairs with interstitial guests in Nb and Ta 8 to 80% too weakly, which met our mark for two interstitials, and missed it for an interstitial with a substitutional guest. Compounds haven't been checked. In three tests in Al and Cu, a larger cell moved r²SCAN's values by 0.001 to 0.08 eV (2 to 60%)."], "members": [{"member": "Cu, with C (between the sites) and F (in place of Cu)", "note": "r²SCAN's are 2.61 Å apart.", "r²SCAN": 0.071, "PBEsol": -0.001, "RPBE": -0.022}, {"member": "CuAl₂, with C (between the sites) and F (between the sites)", "note": "r²SCAN's are 3.10 Å apart. Its own record lists doubts.", "r²SCAN": 0.28, "PBEsol": 0.223, "RPBE": 0.21}, {"member": "Ir, with C (between the sites) and F (off-centre in a vacancy of Ir)", "note": "r²SCAN's are 1.36 Å apart. Its own record lists doubts.", "r²SCAN": 1.458, "PBEsol": 1.472, "RPBE": 1.226}, {"member": "Mo, with C (between the sites) and F (off-centre in a vacancy of Mo)", "note": "r²SCAN's are 2.32 Å apart. Its own record lists doubts.", "r²SCAN": 0.774, "PBEsol": 0.791, "RPBE": 0.638}, {"member": "Rh, with C (between the sites) and F (off-centre in a vacancy of Rh)", "note": "r²SCAN's are 2.52 Å apart. Its own record lists doubts.", "r²SCAN": 0.438, "PBEsol": 0.425, "RPBE": 0.357}, {"member": "Ru, with C (between the sites) and F (off-centre in a vacancy of Ru)", "note": "r²SCAN's are 2.36 Å apart. Its own record lists doubts.", "r²SCAN": 0.877, "PBEsol": 0.859, "RPBE": 0.749}], "agreement": {"margin": 0.02, "all methods": {"on_each_member's_sign": {"agree": 5, "disagree": 1}, "on_each_pair's_order": {"agree": 15, "disagree": 0}}, "PBEsol against r²SCAN": {"on_each_member's_sign": {"agree": 5, "disagree": 0, "too_close_to_tell": 1}, "on_each_pair's_order": {"agree": 15, "disagree": 0}, "mean_difference": -0.0215, "mean_absolute_difference_as_percent_of_the_mean_size": 4.9, "mean_absolute_difference_in_changes_between_members_as_percent_of_their_mean_size": 7.3}, "RPBE against r²SCAN": {"on_each_member's_sign": {"agree": 5, "disagree": 1}, "on_each_pair's_order": {"agree": 15, "disagree": 0}, "mean_difference": -0.123, "mean_absolute_difference_as_percent_of_the_mean_size": 19.0, "mean_absolute_difference_in_changes_between_members_as_percent_of_their_mean_size": 11.1}}}]}